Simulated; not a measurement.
{"material": "amorphous SiO₂/largely crystalline HfO₂ with an oxide layer of V, at 3.6×10¹⁴ cations/cm²", "family": "thinner and thicker dipole layers between amorphous silica and largely crystalline hafnia", "design": {"dopant": "V", "codopant": null, "share": 50, "cations": 4}, "added_cations_1e14_per_cm2": {"V": 3.63}, "method": "Learned potentials made this structure. NEP89 quenched the two films, and PET-MAD relaxed them, and then, with every mass set to 25 u, melted the middle of the stack at 5000 K, held it at 3200 K for 4.5 ps, cooled it to 1400 K in 9 ps and then to 100 K, and relaxed it. r²SCAN at 500 eV (PAW, Γ point, dipole correction) then relaxed it for up to 12 steps, towards 0.12 eV/Å. Atoms tagged 0 stayed where the potentials put them, and those tagged 2 moved as one body. The undoped stacks' and crystalline oxides' values were calculated beforehand in the DFT code, with the same PAW files. A threshold shift is the vacuum step of a blank, which is the same stack with a layer of HfO₂, less this stack's. The blank's layer has as many cations as this one. What HSE06 adds to the blank is taken from a blank with eight. No cell was tested for whether bonds still join the silica to the hafnia.", "check_against_measurements": "At this dose the method failed its check. With La, Al and Y, mean shifts from the blank were 0.165 V off, where predicting no shift gives 0.166, though the three came out in the measured order. From the stack with no layer, which wasn't the check's zero, they were 0.05 V off. The measured values were interpolated or scaled from other doses, and the other elements and quantities are unchecked at this one. No measured shift was compared for V.", "limits": "There is no silicon channel, gate metal or fixed charge, and the layer was put at the interface by hand. The potentials have no explicit long-range electrostatics. PET-MAD's energies favour large dipoles more than r²SCAN's do, so it probably exaggerates differences between layers. The slab's free faces can set its gap. The melt's height is fixed by an assumed volume for each oxide, which the added thickness mostly repeats.", "note": "This is one small glass. Its step scatters from glass to glass by 0.6 to 1.2 V, depending on the layer, so only the mean of many is a prediction. A state's shares are as the DFT code divides it among the atoms, and another division would give other shares.", "zero_of_the_shifts": "The blank only adds HfO₂ to HfO₂, which should shift nothing, yet its vacuum step lies 0.21 ± 0.05 V from that of the stack with no layer, for an unknown cause. So the zero of these shifts is unsure by about that much, and those from the blank were mostly more negative than the measured ones. This layer's mean shift is negative from the blank and positive from the stack with no layer, so the calculation doesn't show which way it moves a threshold.", "threshold_shift_of_all_cells_V": {"mean": -0.183, "standard_error": 0.064, "cells": 127, "mean_from_the_stack_with_no_layer": 0.032}, "r2SCAN": {"vacuum_step_hafnia_less_silica_eV": -0.656, "slab_gap_eV": 1.846, "highest_filled_state_shares": {"O": 0.95, "Si": 0.0, "Hf": 0.04, "V": 0.0}, "lowest_empty_state_shares": {"O": 0.25, "Si": 0.0, "Hf": 0.04, "V": 0.71}, "threshold_shift_V": -0.036, "largest_force_left_eV_per_angstrom": 0.096, "dopants": {"V": {"effective_coordination_number": 3.89, "oxygen_bond_angstrom": 1.721, "share_of_its_oxygens_on_Si": 0.0, "share_of_its_oxygens_on_Hf": 0.94}}, "Si_O_Si_bridges": 45, "oxygens_on_one_Si": 6, "O_O_bonds": 0}, "structure_from_the_learned_potentials": {"cell_angstrom": [10.5, 10.5, 28.0], "elements": "O Si O O Si O O O O O O O Si Si O O Si Si O O Si O O O O O O Si Si O Si Si O Si Si Si O Si O O O Si Si O O O O O Si Si O O Si Si O O O O O O Si O O O O Si O O O O Si O O O O Hf O O Hf O O O O O O O Hf O O O O O O Hf O O O O Hf O O O Hf Hf O O Hf Hf O O O O O O O O Hf O Hf O Hf Hf O Hf O Hf O Hf O Hf Hf O Hf O O Hf O Hf Hf O O Hf O Hf O O V V O O O O V O O O O V", "tags": "11101010001001110000010010011111101100010101111100010010000101001011001012222211221111222121212211221211112221111112122212222121211121212221121111111111111111", "positions_angstrom": [[2.731, 5.333, 10.156], [1.724, 7.946, 11.705], [10.295, 1.9, 10.87], [10.174, 3.996, 5.107], [4.686, 2.154, 11.018], [6.128, 1.006, 5.584], [5.624, 1.261, 10.08], [4.032, 7.667, 8.208], [0.287, 7.834, 7.422], [8.171, 8.088, 7.772], [3.389, 1.443, 11.666], [9.475, 1.37, 5.498], [5.433, 10.312, 6.479], [3.112, 3.987, 9.334], [9.776, 8.586, 9.755], [8.821, 10.322, 11.508], [9.619, 8.668, 8.172], [2.504, 10.096, 6.74], [2.319, 4.42, 5.485], [2.261, 8.677, 5.938], [0.765, 8.012, 5.878], [6.89, 6.986, 9.838], [1.303, 0.606, 6.367], [10.314, 9.224, 5.267], [8.39, 7.75, 11.847], [5.412, 8.695, 6.161], [7.575, 3.194, 5.408], [2.418, 5.167, 11.753], [4.458, 9.224, 11.879], [4.412, 3.449, 10.118], [6.887, 7.301, 11.421], [8.754, 1.37, 11.021], [10.184, 4.225, 9.731], [4.936, 7.294, 6.904], [5.11, 5.819, 13.348], [0.68, 3.192, 10.503], [6.409, 2.52, 7.711], [6.594, 1.3, 8.772], [6.242, 6.45, 7.351], [1.897, 2.905, 9.45], [8.523, 5.543, 8.33], [9.447, 8.863, 11.314], [10.264, 0.127, 6.151], [8.046, 1.382, 9.525], [1.392, 3.891, 11.807], [3.041, 8.563, 12.48], [6.293, 6.039, 12.232], [5.883, 8.499, 11.82], [9.132, 2.937, 5.815], [0.816, 5.0, 5.739], [6.099, 10.469, 7.962], [2.086, 7.971, 10.124], [6.217, 2.586, 6.086], [9.75, 4.507, 8.204], [1.559, 6.441, 12.238], [9.269, 3.171, 7.419], [0.504, 5.069, 7.337], [4.152, 6.164, 6.027], [0.719, 6.55, 5.174], [4.16, 9.455, 10.31], [3.755, 4.588, 6.258], [1.942, 8.314, 15.349], [2.544, 9.824, 8.332], [3.454, 4.271, 7.822], [0.376, 8.743, 12.073], [7.463, 6.754, 8.344], [4.63, 7.182, 14.095], [8.664, 0.323, 16.655], [3.888, 0.28, 6.338], [4.923, 3.544, 5.759], [3.232, 8.678, 9.222], [9.679, 10.195, 7.614], [3.774, 9.287, 17.13], [2.8, 2.388, 20.873], [0.074, 2.38, 21.068], [4.204, 7.63, 21.364], [2.832, 0.632, 22.824], [8.084, 0.632, 22.825], [5.059, 4.379, 16.225], [4.437, 6.186, 17.127], [0.068, 5.877, 21.072], [8.078, 4.131, 22.839], [6.452, 4.152, 17.532], [9.349, 4.187, 19.23], [3.394, 0.439, 15.31], [3.828, 5.099, 12.572], [9.451, 4.127, 21.364], [2.828, 4.129, 22.834], [0.393, 0.625, 22.883], [0.942, 9.134, 17.994], [2.791, 5.874, 20.876], [4.192, 4.286, 19.249], [8.041, 5.875, 20.878], [7.581, 5.285, 18.75], [8.051, 2.391, 20.878], [0.075, 9.375, 21.065], [9.782, 8.217, 16.382], [7.019, 0.634, 14.658], [1.542, 2.38, 22.456], [8.081, 7.628, 22.829], [5.13, 2.515, 15.052], [5.639, 7.635, 22.893], [3.87, 8.885, 14.867], [6.952, 2.52, 13.861], [3.296, 3.161, 16.769], [3.778, 7.699, 19.167], [4.204, 4.131, 21.363], [6.793, 2.383, 22.46], [5.32, 9.379, 21.072], [2.013, 1.016, 18.094], [6.499, 6.905, 18.877], [5.398, 2.525, 12.472], [8.7, 5.78, 17.243], [4.158, 0.459, 19.119], [4.613, 10.156, 13.234], [0.389, 7.628, 22.888], [3.0, 5.633, 18.775], [5.644, 0.631, 22.886], [9.456, 7.626, 21.361], [5.637, 4.131, 22.892], [3.871, 1.205, 17.129], [4.21, 0.633, 21.36], [2.829, 7.628, 22.831], [6.788, 5.88, 22.464], [5.325, 2.384, 21.071], [5.404, 7.918, 17.717], [5.317, 5.883, 21.077], [2.755, 9.555, 18.856], [2.798, 9.378, 20.875], [10.375, 4.864, 17.534], [9.137, 9.339, 18.393], [5.9, 4.83, 14.413], [1.541, 9.375, 22.456], [0.118, 1.234, 15.016], [8.05, 9.378, 20.876], [0.74, 2.216, 19.006], [0.387, 4.127, 22.89], [9.461, 0.627, 21.358], [6.791, 9.38, 22.458], [1.276, 6.453, 17.461], [5.79, 8.941, 15.756], [1.537, 5.875, 22.46], [9.416, 7.687, 19.27], [3.862, 1.604, 13.654], [3.194, 5.087, 15.118], [5.9, 0.91, 17.046], [9.481, 1.774, 15.968], [0.876, 8.001, 16.661], [9.87, 0.637, 19.232], [10.241, 2.683, 17.316], [0.643, 4.43, 15.671], [7.203, 9.174, 17.736], [6.866, 10.344, 16.214], [1.464, 4.182, 18.756], [2.289, 2.76, 14.098], [8.014, 2.186, 12.209], [8.45, 2.904, 15.149], [2.204, 3.824, 15.411]]}, "structure_after_r2SCAN": {"cell_angstrom": [10.5, 10.5, 28.0], "elements": "O Si O O Si O O O O O O O Si Si O O Si Si O O Si O O O O O O Si Si O Si Si O Si Si Si O Si O O O Si Si O O O O O Si Si O O Si Si O O O O O O Si O O O O Si O O O O Si O O O O Hf O O Hf O O O O O O O Hf O O O O O O Hf O O O O Hf O O O Hf Hf O O Hf Hf O O O O O O O O Hf O Hf O Hf Hf O Hf O Hf O Hf O Hf Hf O Hf O O Hf O Hf Hf O O Hf O Hf O O V V O O O O V O O O O V", "tags": "11101010001001110000010010011111101100010101111100010010000101001011001012222211221111222121212211221211112221111112122212222121211121212221121111111111111111", "positions_angstrom": [[2.677, 5.281, 10.116], [1.709, 7.875, 11.684], [10.293, 1.824, 10.83], [10.174, 3.996, 5.107], [4.65, 2.087, 10.984], [6.128, 1.006, 5.584], [5.628, 1.233, 10.063], [4.032, 7.667, 8.208], [0.287, 7.834, 7.422], [8.171, 8.088, 7.772], [3.36, 1.321, 11.578], [9.475, 1.37, 5.498], [5.433, 10.312, 6.479], [3.08, 3.937, 9.309], [9.78, 8.53, 9.75], [8.809, 10.243, 11.474], [9.619, 8.668, 8.172], [2.504, 10.096, 6.74], [2.319, 4.42, 5.485], [2.261, 8.677, 5.938], [0.765, 8.012, 5.878], [6.887, 6.932, 9.835], [1.303, 0.606, 6.367], [10.314, 9.224, 5.267], [8.393, 7.659, 11.842], [5.412, 8.695, 6.161], [7.575, 3.194, 5.408], [2.399, 5.085, 11.712], [4.47, 9.119, 11.848], [4.369, 3.39, 10.098], [6.896, 7.182, 11.425], [8.758, 1.288, 10.98], [10.172, 4.188, 9.727], [4.936, 7.294, 6.904], [5.098, 5.636, 13.285], [0.661, 3.125, 10.467], [6.409, 2.52, 7.711], [6.594, 1.3, 8.772], [6.242, 6.45, 7.351], [1.867, 2.852, 9.397], [8.523, 5.543, 8.33], [9.437, 8.785, 11.308], [10.264, 0.127, 6.151], [8.055, 1.333, 9.491], [1.377, 3.812, 11.775], [3.026, 8.499, 12.457], [6.318, 5.901, 12.215], [5.865, 8.352, 11.806], [9.132, 2.937, 5.815], [0.816, 5.0, 5.739], [6.099, 10.469, 7.962], [2.079, 7.937, 10.108], [6.217, 2.586, 6.086], [9.75, 4.507, 8.204], [1.572, 6.37, 12.221], [9.269, 3.171, 7.419], [0.504, 5.069, 7.337], [4.152, 6.164, 6.027], [0.719, 6.55, 5.174], [4.177, 9.395, 10.294], [3.755, 4.588, 6.258], [1.834, 8.012, 15.176], [2.544, 9.824, 8.332], [3.454, 4.271, 7.822], [0.366, 8.667, 12.069], [7.463, 6.754, 8.344], [4.554, 6.975, 14.013], [8.602, -0.006, 16.588], [3.888, 0.28, 6.338], [4.923, 3.544, 5.759], [3.219, 8.661, 9.212], [9.679, 10.195, 7.614], [3.674, 8.951, 16.941], [2.746, 2.001, 20.692], [0.02, 1.993, 20.886], [4.15, 7.243, 21.182], [2.778, 0.244, 22.642], [8.029, 0.245, 22.643], [4.984, 4.071, 16.115], [4.348, 5.859, 16.96], [0.014, 5.49, 20.891], [8.024, 3.744, 22.657], [6.382, 3.813, 17.4], [9.303, 3.775, 19.031], [3.276, 0.194, 15.186], [3.834, 4.956, 12.46], [9.396, 3.74, 21.182], [2.774, 3.742, 22.652], [0.339, 0.238, 22.701], [0.848, 8.786, 17.823], [2.737, 5.487, 20.694], [4.122, 3.923, 19.06], [7.987, 5.487, 20.696], [7.545, 4.939, 18.581], [7.996, 2.003, 20.696], [0.02, 8.988, 20.883], [9.672, 7.879, 16.21], [7.085, 0.382, 14.556], [1.487, 1.992, 22.274], [8.026, 7.241, 22.647], [5.099, 2.231, 14.966], [5.585, 7.247, 22.712], [3.756, 8.662, 14.774], [6.928, 2.278, 13.812], [3.201, 2.848, 16.624], [3.725, 7.349, 18.993], [4.15, 3.744, 21.181], [6.738, 1.996, 22.279], [5.266, 8.992, 20.89], [1.948, 0.652, 17.953], [6.421, 6.534, 18.683], [5.344, 2.409, 12.442], [8.641, 5.41, 17.064], [4.094, 0.063, 18.957], [4.654, 10.032, 13.188], [0.335, 7.241, 22.706], [2.92, 5.265, 18.606], [5.59, 0.244, 22.704], [9.402, 7.239, 21.179], [5.582, 3.744, 22.71], [3.788, 0.893, 17.01], [4.155, 0.246, 21.178], [2.774, 7.24, 22.649], [6.734, 5.493, 22.282], [5.271, 1.996, 20.889], [5.333, 7.576, 17.556], [5.263, 5.495, 20.895], [2.668, 9.192, 18.69], [2.744, 8.991, 20.693], [10.315, 4.505, 17.34], [9.062, 8.956, 18.254], [5.836, 4.623, 14.351], [1.486, 8.988, 22.274], [-0.167, 0.892, 14.692], [7.996, 8.991, 20.694], [0.644, 1.856, 18.822], [0.332, 3.739, 22.708], [9.406, 0.24, 21.176], [6.736, 8.992, 22.276], [1.188, 6.124, 17.292], [5.735, 8.674, 15.605], [1.482, 5.488, 22.278], [9.342, 7.274, 19.084], [3.804, 1.404, 13.566], [3.122, 4.756, 14.934], [5.823, 0.578, 16.9], [9.332, 1.438, 15.785], [0.77, 7.665, 16.484], [9.819, 0.264, 19.066], [10.27, 2.298, 17.059], [0.558, 4.172, 15.465], [7.131, 8.824, 17.584], [6.816, 10.027, 16.085], [1.397, 3.823, 18.57], [2.143, 2.424, 13.994], [7.991, 2.092, 12.148], [8.349, 2.725, 15.129], [2.107, 3.527, 15.272]]}, "run_times": ["melt and quench of 2 cells with the learned potential PET-MAD, 64 runs (158 atoms): 4,164 to 5,514 s each on 4 vCPUs (AMD EPYC).", "r²SCAN relaxation, 128 runs (158 atoms): 107 to 878 s each on 16 vCPUs (AMD EPYC, Intel Xeon).", "HSE06 single point, 4 runs (158 atoms): 490 to 1,251 s each on 16 vCPUs (AMD EPYC, Intel Xeon)."]}